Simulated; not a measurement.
{"material": "amorphous SiO₂/largely crystalline HfO₂ with an oxide layer of 75% Ta and 25% Lu", "family": "dipole layers between amorphous silica and largely crystalline hafnia", "design": {"dopant": "Lu", "codopant": "Ta", "share": 75}, "added_cations_1e14_per_cm2": {"Lu": 1.81, "Ta": 5.44}, "method": "Learned potentials made this structure. NEP89 quenched the two films, and PET-MAD relaxed them, and then, with every mass set to 25 u, melted the middle of the stack at 5000 K, held it at 3200 K for 4.5 ps, cooled it to 1400 K in 9 ps and then to 100 K, and relaxed it. r²SCAN at 500 eV (PAW, Γ point, dipole correction) then relaxed it for up to 12 steps, towards 0.12 eV/Å. Atoms tagged 0 stayed where the potentials put them, and those tagged 2 moved as one body. The undoped stacks' and crystalline oxides' values were calculated beforehand in the DFT code, with the same PAW files. A threshold shift is the vacuum step of a blank, which is the same stack with a layer of HfO₂, less this stack's.", "check_against_measurements": "This method missed its check: for six elements, differences between mean shifts were 0.32 V off, where 0.25 was allowed and predicting no change gives 0.44. That supports a large change's direction, and not its size. The other quantities are unchecked. No measured shift was compared for Lu.", "limits": "There is no silicon channel, gate metal or fixed charge, and the layer was put at the interface by hand. The potentials have no explicit long-range electrostatics. PET-MAD's energies favour large dipoles more than r²SCAN's do, so it probably exaggerates differences between layers. The slab's free faces can set its gap. The melt's height is fixed by an assumed volume for each oxide, which the added thickness mostly repeats.", "note": "This is one small glass. Its step scatters from glass to glass by 0.6 to 1.2 V, depending on the layer, so only the mean of many is a prediction. A state's shares are as the DFT code divides it among the atoms, and another division would give other shares.", "zero_of_the_shifts": "The blank only adds HfO₂ to HfO₂, which should shift nothing, yet its vacuum step lies 0.26 ± 0.05 V from that of the stack with no layer, for an unknown cause. So the zero of these shifts is unsure by about that much, and those from the blank were mostly more negative than the measured ones.", "threshold_shift_of_all_cells_V": {"mean": 0.035, "standard_error": 0.078, "cells": 127, "mean_from_the_stack_with_no_layer": 0.296}, "r2SCAN": {"vacuum_step_hafnia_less_silica_eV": -2.119, "slab_gap_eV": 3.878, "highest_filled_state_shares": {"Si": 0.03, "O": 0.95, "Hf": 0.0, "Ta": 0.01, "Lu": 0.0}, "lowest_empty_state_shares": {"Si": 0.0, "O": 0.39, "Hf": 0.6, "Ta": 0.0, "Lu": 0.0}, "threshold_shift_V": 0.278, "largest_force_left_eV_per_angstrom": 0.163, "dopants": {"Lu": {"effective_coordination_number": 4.87, "oxygen_bond_angstrom": 2.207, "share_of_its_oxygens_on_Si": 0.3, "share_of_its_oxygens_on_Hf": 0.6}, "Ta": {"effective_coordination_number": 4.88, "oxygen_bond_angstrom": 1.931, "share_of_its_oxygens_on_Si": 0.42, "share_of_its_oxygens_on_Hf": 0.29}}, "Si_O_Si_bridges": 41, "oxygens_on_one_Si": 14, "O_O_bonds": 0}, "structure_from_the_learned_potentials": {"cell_angstrom": [10.5, 10.5, 30.0], "elements": "Si O O O O Si Si O O O Si O Si O O Si Si O Si Si O O O O O O O Si O O Si O O O O O O O Si O Si Si O O Si O Si O O O O Si O O O O Si O O O Si O O Si O O Si O O Si Si Si O O O O Hf O O Hf Hf O O O O O Hf O O O O O Hf O O O Hf O O O O O O Hf O O Hf Hf Hf O O O O O Hf O O Hf Hf Hf O O Hf O O Hf O O O O Hf Hf O O Hf O Hf O Hf Hf O Hf Hf O O Ta Ta O O O O O Lu O Ta O O Ta O O O Lu O O Ta O O O O Ta", "tags": "11111010010010001101010101001101001111001001101010010010000111100101101111211121121112111212112221221111212212122111111222222121212211222212222211111111111111111111111111", "positions_angstrom": [[0.881, 2.852, 16.078], [5.399, 5.485, 12.096], [0.694, 7.033, 12.46], [6.598, 6.976, 13.919], [1.22, 9.164, 14.863], [1.683, 9.349, 6.064], [9.087, 7.05, 9.664], [3.358, 4.165, 8.66], [4.925, 0.256, 5.822], [8.68, 8.593, 9.938], [9.61, 0.079, 6.249], [5.833, 0.377, 8.289], [3.298, 1.39, 11.553], [0.012, 7.313, 8.941], [5.95, 8.423, 5.493], [5.747, 9.278, 8.559], [8.663, 2.017, 10.114], [3.829, 10.396, 11.39], [7.364, 8.308, 6.337], [4.88, 9.203, 11.614], [2.105, 6.207, 7.908], [9.025, 6.135, 10.994], [8.967, 1.576, 6.071], [9.015, 5.463, 18.948], [4.511, 8.769, 7.613], [5.6, 8.965, 10.141], [7.072, 8.589, 7.92], [4.584, 9.181, 6.019], [10.25, 1.798, 10.344], [1.724, 1.292, 12.0], [1.116, 0.447, 8.37], [4.116, 7.833, 12.05], [8.209, 4.13, 6.761], [3.106, 8.949, 5.341], [4.782, 2.147, 15.892], [1.97, 2.978, 19.091], [7.993, 0.616, 10.679], [8.032, 8.819, 12.3], [8.014, 2.541, 6.993], [8.266, 6.064, 8.661], [6.442, 5.504, 13.352], [0.682, 6.831, 7.536], [0.907, 7.991, 6.458], [10.133, 10.076, 11.765], [4.045, 6.263, 11.683], [1.533, 2.036, 8.355], [8.659, 9.675, 11.142], [8.243, 2.182, 8.565], [1.41, 5.327, 10.263], [2.145, 10.183, 7.376], [6.48, 2.259, 6.585], [0.612, 0.629, 11.058], [10.131, 0.107, 7.806], [10.202, 5.732, 6.88], [5.027, 7.79, 18.549], [7.892, 6.78, 6.168], [8.597, 5.654, 7.112], [3.987, 2.076, 7.395], [8.492, 9.428, 5.929], [7.874, 4.847, 12.953], [5.153, 1.22, 17.265], [3.836, 6.241, 10.065], [8.398, 3.428, 10.885], [5.31, 1.259, 7.026], [0.48, 10.253, 5.37], [3.489, 2.102, 10.114], [3.064, 2.584, 8.593], [1.344, 10.345, 9.839], [2.761, 5.517, 12.41], [2.675, 5.5, 9.228], [1.203, 5.581, 11.871], [8.949, 4.697, 11.759], [7.056, 7.833, 20.518], [5.75, 4.52, 14.502], [1.979, 9.271, 22.845], [6.695, 0.818, 17.318], [7.396, 9.445, 19.319], [9.95, 2.206, 15.862], [8.977, 9.271, 22.843], [3.588, 9.32, 19.185], [2.136, 6.675, 20.6], [3.729, 8.945, 24.658], [1.971, 1.61, 16.455], [3.813, 2.651, 20.828], [0.195, 2.788, 20.781], [1.974, 1.298, 22.643], [0.265, 4.14, 19.137], [6.753, 3.594, 17.209], [3.738, 5.312, 20.955], [5.478, 4.02, 22.843], [5.777, 8.907, 15.451], [8.979, 4.023, 22.847], [5.435, 6.622, 20.434], [9.0, 7.908, 14.578], [3.728, 1.252, 24.598], [0.227, 6.504, 24.608], [3.73, 10.384, 23.127], [2.022, 0.242, 18.961], [7.228, 6.503, 24.603], [1.979, 4.023, 22.842], [0.255, 5.64, 20.885], [7.346, 0.233, 21.039], [3.596, 0.117, 20.974], [5.422, 1.358, 20.534], [0.231, 3.693, 24.657], [4.82, 2.166, 18.608], [5.478, 7.799, 24.233], [0.227, 10.386, 23.128], [7.429, 4.141, 18.994], [7.227, 3.693, 24.659], [8.929, 0.316, 18.922], [0.227, 8.947, 24.656], [8.976, 1.299, 22.647], [3.906, 2.17, 12.87], [3.727, 3.949, 19.216], [5.511, 5.092, 19.039], [0.2, 0.226, 20.913], [8.969, 1.651, 20.503], [8.845, 6.654, 20.551], [8.977, 7.799, 24.234], [8.979, 6.55, 22.649], [3.729, 6.503, 24.605], [5.477, 2.548, 24.233], [5.476, 1.298, 22.647], [0.228, 1.253, 24.6], [1.996, 1.57, 20.555], [7.226, 8.944, 24.658], [9.136, 2.946, 18.834], [5.476, 6.546, 22.65], [3.838, 7.86, 20.702], [8.978, 2.548, 24.233], [1.977, 7.8, 24.237], [7.081, 2.647, 20.334], [7.248, 5.346, 20.949], [0.228, 5.138, 23.134], [5.479, 9.27, 22.841], [3.729, 5.137, 23.132], [7.229, 1.252, 24.604], [0.235, 9.691, 19.102], [7.228, 5.135, 23.132], [1.977, 6.55, 22.652], [1.978, 2.548, 24.229], [7.229, 10.386, 23.13], [3.728, 3.694, 24.657], [0.223, 10.07, 17.086], [5.513, 4.724, 16.351], [3.318, 2.007, 14.686], [5.784, 9.655, 12.854], [6.867, 6.079, 16.741], [7.475, 8.629, 17.536], [1.869, 3.283, 14.778], [0.934, 6.43, 15.348], [8.702, 0.685, 16.534], [4.037, 10.489, 17.278], [0.263, 7.683, 14.224], [5.482, 10.152, 19.444], [0.009, 4.525, 12.285], [5.923, 7.72, 16.838], [7.998, 10.36, 14.772], [0.807, 4.134, 17.094], [4.449, 6.47, 16.193], [2.415, 6.032, 16.794], [2.138, 5.568, 18.906], [1.574, 8.321, 19.731], [7.168, 8.904, 14.001], [9.337, 8.351, 19.674], [3.083, 0.211, 14.714], [2.545, 8.471, 17.293], [3.778, 4.27, 17.122], [2.058, 10.062, 16.368]]}, "structure_after_r2SCAN": {"cell_angstrom": [10.5, 10.5, 30.0], "elements": "Si O O O O Si Si O O O Si O Si O O Si Si O Si Si O O O O O O O Si O O Si O O O O O O O Si O Si Si O O Si O Si O O O O Si O O O O Si O O O Si O O Si O O Si O O Si Si Si O O O O Hf O O Hf Hf O O O O O Hf O O O O O Hf O O O Hf O O O O O O Hf O O Hf Hf Hf O O O O O Hf O O Hf Hf Hf O O Hf O O Hf O O O O Hf Hf O O Hf O Hf O Hf Hf O Hf Hf O O Ta Ta O O O O O Lu O Ta O O Ta O O O Lu O O Ta O O O O Ta", "tags": "11111010010010001101010101001101001111001001101010010010000111100101101111211121121112111212112221221111212212122111111222222121212211222212222211111111111111111111111111", "positions_angstrom": [[0.87, 2.804, 15.806], [5.427, 5.606, 12.151], [0.674, 7.019, 12.355], [6.546, 6.855, 14.242], [1.176, 9.11, 14.668], [1.683, 9.349, 6.064], [9.088, 7.044, 9.663], [3.358, 4.165, 8.66], [4.925, 0.256, 5.822], [8.667, 8.574, 9.966], [9.61, 0.079, 6.249], [5.833, 0.377, 8.289], [3.284, 1.365, 11.52], [0.012, 7.313, 8.941], [5.95, 8.423, 5.493], [5.747, 9.278, 8.559], [8.644, 2.004, 10.118], [3.822, 10.381, 11.352], [7.364, 8.308, 6.337], [4.86, 9.188, 11.6], [2.105, 6.207, 7.908], [9.034, 6.107, 10.978], [8.967, 1.576, 6.071], [8.964, 5.209, 18.749], [4.511, 8.769, 7.613], [5.6, 8.945, 10.141], [7.072, 8.589, 7.92], [4.584, 9.181, 6.019], [10.231, 1.781, 10.352], [1.716, 1.269, 11.992], [1.116, 0.447, 8.37], [4.044, 7.853, 12.046], [8.209, 4.13, 6.761], [3.106, 8.949, 5.341], [4.883, 1.9, 15.753], [1.885, 2.736, 18.883], [7.976, 0.604, 10.688], [7.987, 8.812, 12.326], [8.014, 2.541, 6.993], [8.266, 6.064, 8.661], [6.443, 5.465, 13.416], [0.682, 6.831, 7.536], [0.907, 7.991, 6.458], [10.11, 10.055, 11.777], [4.027, 6.282, 11.697], [1.533, 2.036, 8.355], [8.629, 9.66, 11.162], [8.243, 2.182, 8.565], [1.41, 5.282, 10.247], [2.145, 10.183, 7.376], [6.48, 2.259, 6.585], [0.589, 0.607, 11.059], [10.131, 0.107, 7.806], [10.202, 5.732, 6.88], [4.881, 7.473, 18.193], [7.892, 6.78, 6.168], [8.597, 5.654, 7.112], [3.987, 2.076, 7.395], [8.492, 9.428, 5.929], [7.9, 4.923, 12.964], [5.134, 0.926, 17.117], [3.837, 6.226, 10.081], [8.374, 3.403, 10.919], [5.31, 1.259, 7.026], [0.48, 10.253, 5.37], [3.486, 2.099, 10.104], [3.064, 2.584, 8.593], [1.328, 10.336, 9.839], [2.754, 5.502, 12.404], [2.675, 5.5, 9.228], [1.2, 5.548, 11.843], [8.949, 4.684, 11.756], [6.96, 7.59, 20.155], [5.784, 4.272, 14.367], [1.907, 9.035, 22.595], [6.641, 0.387, 17.327], [7.292, 9.23, 18.891], [9.95, 2.206, 15.462], [8.906, 9.035, 22.594], [3.496, 9.035, 18.928], [2.069, 6.437, 20.355], [3.658, 8.709, 24.408], [1.92, 1.545, 16.222], [3.742, 2.382, 20.618], [0.092, 2.554, 20.558], [1.903, 1.062, 22.394], [0.198, 3.914, 18.956], [6.808, 3.134, 16.999], [3.667, 5.06, 20.723], [5.406, 3.783, 22.594], [5.654, 8.837, 15.408], [8.907, 3.787, 22.597], [5.375, 6.369, 20.143], [8.932, 7.926, 14.534], [3.656, 1.016, 24.348], [0.155, 6.268, 24.359], [3.658, 10.148, 22.877], [1.955, 0.024, 18.69], [7.157, 6.267, 24.353], [1.908, 3.786, 22.592], [0.196, 5.403, 20.649], [7.281, -0.028, 20.767], [3.5, -0.134, 20.738], [5.367, 1.063, 20.301], [0.159, 3.457, 24.407], [4.786, 1.887, 18.43], [5.406, 7.562, 23.984], [0.156, 10.15, 22.878], [7.388, 3.903, 18.742], [7.155, 3.457, 24.409], [8.872, 0.089, 18.664], [0.156, 8.71, 24.407], [8.904, 1.063, 22.397], [3.931, 2.134, 12.818], [3.652, 3.674, 19.034], [5.442, 4.749, 18.809], [0.131, -0.029, 20.649], [8.882, 1.393, 20.262], [8.747, 6.46, 20.295], [8.906, 7.563, 23.985], [8.908, 6.314, 22.4], [3.658, 6.266, 24.356], [5.406, 2.311, 23.983], [5.404, 1.062, 22.398], [0.156, 1.016, 24.35], [1.924, 1.306, 20.314], [7.155, 8.708, 24.408], [9.103, 2.669, 18.528], [5.404, 6.31, 22.4], [3.787, 7.593, 20.436], [8.906, 2.311, 23.983], [1.906, 7.564, 23.988], [7.039, 2.409, 20.089], [7.171, 5.129, 20.705], [0.157, 4.902, 22.885], [5.407, 9.033, 22.592], [3.657, 4.9, 22.883], [7.157, 1.016, 24.355], [0.167, 9.451, 18.832], [7.157, 4.899, 22.882], [1.905, 6.314, 22.403], [1.907, 2.312, 23.98], [7.158, 10.15, 22.881], [3.656, 3.458, 24.408], [0.13, 10.076, 16.855], [5.49, 4.29, 16.22], [3.333, 1.922, 14.608], [5.76, 9.602, 12.858], [6.763, 5.623, 16.711], [7.382, 8.122, 17.298], [1.944, 3.332, 14.643], [0.824, 6.369, 15.208], [8.701, 0.874, 16.478], [3.946, 10.294, 17.09], [0.18, 7.641, 14.104], [5.369, 9.814, 19.283], [0.008, 4.498, 12.28], [5.813, 7.339, 16.49], [7.886, 10.391, 14.806], [0.748, 4.005, 16.903], [4.381, 6.072, 15.91], [2.334, 5.672, 16.52], [2.105, 5.331, 18.674], [1.506, 8.108, 19.544], [7.142, 8.906, 14.051], [9.262, 8.129, 19.385], [3.075, 0.132, 14.574], [2.371, 8.339, 17.087], [3.708, 3.906, 16.931], [1.992, 9.971, 16.191]]}, "run_times": ["melt and quench of 2 cells with the learned potential PET-MAD, 64 runs (170 atoms): 3,289 to 6,056 s each on 4 vCPUs (AMD EPYC, Intel Xeon).", "r²SCAN relaxation, 127 runs (170 atoms): 133 to 1,243 s each on 16 vCPUs (AMD EPYC, Intel Xeon).", "HSE06 single point, 4 runs (170 atoms): 658 to 1,104 s each on 16 vCPUs (AMD EPYC, Intel Xeon)."]}